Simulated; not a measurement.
{"material": "amorphous SiO₂/largely crystalline HfO₂ with an oxide layer of 75% Y and 25% La", "family": "dipole layers between amorphous silica and largely crystalline hafnia", "design": {"dopant": "Y", "codopant": "La", "share": 25}, "added_cations_1e14_per_cm2": {"La": 1.81, "Y": 5.44}, "method": "Learned potentials made this structure. NEP89 quenched the two films, and PET-MAD relaxed them, and then, with every mass set to 25 u, melted the middle of the stack at 5000 K, held it at 3200 K for 4.5 ps, cooled it to 1400 K in 9 ps and then to 100 K, and relaxed it. r²SCAN at 500 eV (PAW, Γ point, dipole correction) then relaxed it for up to 12 steps, towards 0.12 eV/Å. Atoms tagged 0 stayed where the potentials put them, and those tagged 2 moved as one body. The undoped stacks' and crystalline oxides' values were calculated beforehand in the DFT code, with the same PAW files. A threshold shift is the vacuum step of a blank, which is the same stack with a layer of HfO₂, less this stack's.", "check_against_measurements": "This method missed its check: for six elements, differences between mean shifts were 0.32 V off, where 0.25 was allowed and predicting no change gives 0.44. That supports a large change's direction, and not its size. The other quantities are unchecked. Measured with Y alone, in other stacks: −0.14 V for 0.1 nm of its oxide, and −0.22 V for 0.7 nm (Zheng et al., IEEE Transactions on Electron Devices, 2022).", "limits": "There is no silicon channel, gate metal or fixed charge, and the layer was put at the interface by hand. The potentials have no explicit long-range electrostatics. PET-MAD's energies favour large dipoles more than r²SCAN's do, so it probably exaggerates differences between layers. The slab's free faces can set its gap. The melt's height is fixed by an assumed volume for each oxide, which the added thickness mostly repeats.", "note": "This is one small glass. Its step scatters from glass to glass by 0.6 to 1.2 V, depending on the layer, so only the mean of many is a prediction. A state's shares are as the DFT code divides it among the atoms, and another division would give other shares.", "zero_of_the_shifts": "The blank only adds HfO₂ to HfO₂, which should shift nothing, yet its vacuum step lies 0.26 ± 0.05 V from that of the stack with no layer, for an unknown cause. So the zero of these shifts is unsure by about that much, and those from the blank were mostly more negative than the measured ones.", "threshold_shift_of_all_cells_V": {"mean": -0.357, "standard_error": 0.072, "cells": 128, "mean_from_the_stack_with_no_layer": -0.092}, "r2SCAN": {"vacuum_step_hafnia_less_silica_eV": -1.661, "slab_gap_eV": 3.614, "highest_filled_state_shares": {"Si": 0.04, "O": 0.94, "Hf": 0.0, "Y": 0.01, "La": 0.01}, "lowest_empty_state_shares": {"Si": 0.0, "O": 0.38, "Hf": 0.61, "Y": 0.01, "La": 0.0}, "threshold_shift_V": 0.133, "largest_force_left_eV_per_angstrom": 0.108, "dopants": {"La": {"effective_coordination_number": 5.22, "oxygen_bond_angstrom": 2.388, "share_of_its_oxygens_on_Si": 0.64, "share_of_its_oxygens_on_Hf": 0.45}, "Y": {"effective_coordination_number": 5.02, "oxygen_bond_angstrom": 2.253, "share_of_its_oxygens_on_Si": 0.46, "share_of_its_oxygens_on_Hf": 0.62}}, "Si_O_Si_bridges": 40, "oxygens_on_one_Si": 16, "O_O_bonds": 0}, "structure_from_the_learned_potentials": {"cell_angstrom": [10.5, 10.5, 30.0], "elements": "Si O O O O O O O O O Si O Si O O Si Si Si O O O O Si O O O O O Si O O Si O O O Si Si O O O O O O O O Si O Si O O Si Si Si O Si Si Si Si O O Si O O Si O O O Si O O Si O O O Hf Hf Hf O O Hf Hf O O O O Hf O O O Hf O O Hf O O O Hf O O Hf Hf Hf O Hf O O O O Hf O Hf O O O Hf Hf O O O O Hf O Hf O Hf O O O O Hf O O O O O O O Hf O O O O Hf Hf Y O Y O O Y O O O O O Y La La O Y O O Y O", "tags": "10111111100010110000100100100100111111000100100010111111100011001100011121121111111122221112121212122121122122222111212221212212122211211121122211111111111111111111", "positions_angstrom": [[9.851, 5.43, 13.715], [1.604, 3.578, 8.9], [8.822, 1.653, 10.058], [2.034, 5.048, 11.028], [0.244, 6.782, 13.949], [8.27, 9.64, 10.033], [8.982, 5.181, 15.049], [8.871, 5.78, 12.432], [7.804, 0.501, 12.24], [5.848, 6.997, 9.263], [1.526, 3.075, 7.367], [8.261, 9.441, 5.636], [8.165, 1.991, 11.503], [1.726, 1.472, 7.302], [4.991, 9.112, 14.096], [4.849, 0.149, 14.687], [8.939, 3.014, 6.282], [4.393, 4.19, 7.309], [9.164, 0.213, 7.759], [5.529, 4.785, 6.251], [3.792, 4.757, 13.113], [5.599, 0.946, 6.465], [9.341, 0.075, 6.142], [1.365, 1.81, 13.461], [7.541, 5.536, 7.82], [2.897, 3.779, 6.704], [2.492, 7.102, 12.584], [0.413, 10.182, 5.88], [8.28, 0.438, 9.08], [3.375, 0.142, 15.417], [4.138, 5.215, 8.542], [7.196, 8.347, 6.268], [0.771, 2.837, 11.163], [0.088, 7.579, 11.499], [3.443, 2.786, 10.68], [0.367, 2.783, 12.701], [2.935, 9.295, 9.076], [6.048, 6.59, 13.805], [1.435, 9.415, 8.12], [3.192, 10.084, 6.231], [8.231, 4.339, 5.579], [9.234, 2.487, 12.654], [5.116, 2.912, 8.005], [6.744, 0.899, 8.794], [8.387, 6.763, 10.04], [7.1, 5.345, 6.261], [7.702, 2.66, 7.306], [7.386, 6.855, 8.764], [5.898, 9.481, 11.248], [7.171, 6.848, 5.581], [2.057, 3.517, 10.436], [4.347, 6.521, 9.465], [3.114, 5.704, 12.035], [0.393, 4.232, 13.477], [7.44, 9.569, 11.448], [9.029, 7.125, 11.478], [5.834, 7.861, 14.724], [1.708, 10.411, 6.863], [7.702, 8.119, 7.798], [9.097, 1.572, 5.49], [7.737, 4.285, 15.663], [6.1, 0.415, 15.751], [4.488, 10.1, 8.46], [6.295, 1.896, 7.603], [2.8, 9.996, 10.475], [0.113, 4.636, 18.111], [5.653, 8.899, 6.286], [4.717, 10.113, 6.851], [10.487, 3.394, 6.793], [4.39, 6.096, 11.044], [1.062, 7.78, 12.825], [3.301, 7.696, 9.087], [4.669, 5.889, 24.509], [0.784, 5.918, 20.796], [4.956, 7.545, 20.113], [6.108, 9.392, 22.983], [0.314, 4.073, 20.096], [6.859, 2.902, 11.581], [3.893, 7.165, 18.456], [7.862, 7.648, 20.425], [2.093, 7.589, 20.368], [3.7, 1.679, 20.106], [8.885, 3.266, 19.812], [6.356, 6.072, 20.951], [2.227, 5.891, 24.458], [0.858, 2.391, 22.977], [9.92, 9.391, 24.509], [4.993, 0.642, 22.691], [3.634, 6.013, 20.738], [1.173, 0.602, 15.021], [9.635, 0.54, 14.754], [10.242, 7.641, 22.695], [5.459, 0.517, 19.925], [4.994, 7.64, 22.696], [1.153, 1.973, 16.43], [10.243, 4.142, 22.693], [0.161, 9.525, 18.166], [2.227, 2.391, 24.451], [1.174, 7.567, 18.536], [8.774, 4.139, 24.086], [6.111, 2.391, 22.988], [7.2, 4.226, 20.314], [9.92, 5.89, 24.509], [9.951, 6.549, 18.395], [3.624, 8.905, 20.583], [4.993, 4.14, 22.695], [2.269, 0.638, 22.496], [5.999, 2.642, 20.848], [0.859, 5.892, 22.983], [2.228, 9.394, 24.456], [3.521, 4.138, 24.083], [7.478, 2.393, 24.465], [7.521, 4.136, 22.502], [6.883, 3.716, 14.396], [3.916, 3.96, 20.401], [5.109, 5.833, 17.331], [7.521, 0.646, 22.502], [0.983, 2.401, 20.921], [7.52, 7.64, 22.501], [4.668, 9.39, 24.507], [3.521, 0.639, 24.081], [4.922, 9.917, 18.36], [6.108, 5.889, 22.985], [8.299, 2.872, 16.269], [3.522, 7.639, 24.085], [7.478, 9.394, 24.456], [6.625, 7.591, 18.818], [2.271, 4.142, 22.497], [1.036, 9.303, 20.882], [8.773, 7.64, 24.085], [9.922, 2.389, 24.506], [10.242, 0.64, 22.691], [6.287, 9.218, 20.825], [9.357, 8.381, 19.449], [4.669, 2.388, 24.51], [2.308, 3.918, 19.255], [1.031, 9.41, 16.324], [1.875, 0.62, 20.265], [7.478, 5.892, 24.458], [9.425, 7.489, 16.885], [8.64, 5.826, 19.864], [2.271, 7.64, 22.501], [0.858, 9.391, 22.981], [8.774, 0.64, 24.086], [3.267, 9.026, 17.094], [1.005, 9.2, 13.531], [5.88, 4.738, 12.726], [8.952, 10.195, 17.258], [5.165, 1.202, 13.517], [8.898, 1.748, 18.081], [2.176, 10.076, 18.59], [0.094, 0.809, 19.127], [7.215, 8.494, 15.316], [7.019, 0.907, 18.823], [6.923, 5.155, 16.74], [6.87, 9.456, 17.349], [9.454, 8.725, 14.945], [4.525, 0.86, 11.188], [5.4, 4.514, 19.127], [7.579, 1.544, 14.458], [8.196, 8.329, 12.237], [3.749, 4.764, 16.582], [1.916, 3.815, 17.045], [5.018, 7.57, 16.167]]}, "structure_after_r2SCAN": {"cell_angstrom": [10.5, 10.5, 30.0], "elements": "Si O O O O O O O O O Si O Si O O Si Si Si O O O O Si O O O O O Si O O Si O O O Si Si O O O O O O O O Si O Si O O Si Si Si O Si Si Si Si O O Si O O Si O O O Si O O Si O O O Hf Hf Hf O O Hf Hf O O O O Hf O O O Hf O O Hf O O O Hf O O Hf Hf Hf O Hf O O O O Hf O Hf O O O Hf Hf O O O O Hf O Hf O Hf O O O O Hf O O O O O O O Hf O O O O Hf Hf Y O Y O O Y O O O O O Y La La O Y O O Y O", "tags": "10111111100010110000100100100100111111000100100010111111100011001100011121121111111122221112121212122121122122222111212221212212122211211121122211111111111111111111", "positions_angstrom": [[9.638, 5.268, 13.735], [1.604, 3.578, 8.9], [8.788, 1.628, 10.087], [1.882, 5.046, 11.011], [0.022, 6.628, 14.016], [8.23, 9.618, 10.016], [8.711, 4.938, 15.018], [8.701, 5.674, 12.44], [7.632, 0.428, 12.197], [5.848, 6.997, 9.263], [1.526, 3.075, 7.367], [8.261, 9.441, 5.636], [8.031, 1.917, 11.492], [1.726, 1.472, 7.302], [4.706, 8.853, 14.076], [4.535, -0.12, 14.675], [8.939, 3.014, 6.282], [4.393, 4.19, 7.309], [9.164, 0.213, 7.759], [5.529, 4.785, 6.251], [3.601, 4.684, 13.065], [5.599, 0.946, 6.465], [9.341, 0.075, 6.142], [1.066, 1.637, 13.518], [7.541, 5.536, 7.82], [2.897, 3.779, 6.704], [2.331, 7.035, 12.68], [0.413, 10.182, 5.88], [8.28, 0.438, 9.08], [3.05, -0.141, 15.39], [4.138, 5.215, 8.542], [7.196, 8.347, 6.268], [0.706, 2.78, 11.19], [-0.035, 7.45, 11.564], [3.38, 2.812, 10.751], [0.203, 2.685, 12.699], [2.926, 9.288, 9.055], [5.849, 6.367, 13.769], [1.435, 9.415, 8.12], [3.192, 10.084, 6.231], [8.231, 4.339, 5.579], [9.071, 2.423, 12.644], [5.116, 2.912, 8.005], [6.744, 0.899, 8.794], [8.371, 6.709, 10.032], [7.1, 5.345, 6.261], [7.702, 2.66, 7.306], [7.386, 6.855, 8.764], [5.8, 9.368, 11.169], [7.171, 6.848, 5.581], [1.976, 3.499, 10.462], [4.336, 6.529, 9.457], [2.967, 5.69, 12.017], [0.233, 4.122, 13.495], [7.336, 9.488, 11.384], [8.909, 7.025, 11.507], [5.504, 7.586, 14.72], [1.708, 10.411, 6.863], [7.702, 8.119, 7.798], [9.097, 1.572, 5.49], [7.437, 4.046, 15.611], [5.758, 0.153, 15.771], [4.488, 10.1, 8.46], [6.295, 1.896, 7.603], [2.762, 9.988, 10.45], [-0.319, 4.323, 18.142], [5.653, 8.899, 6.286], [4.717, 10.113, 6.851], [10.487, 3.394, 6.793], [4.248, 6.112, 11.036], [0.872, 7.637, 12.919], [3.299, 7.699, 9.042], [4.189, 5.564, 24.533], [0.327, 5.593, 20.827], [4.501, 7.204, 20.073], [5.628, 9.067, 23.006], [-0.101, 3.75, 20.11], [6.689, 2.779, 11.499], [3.497, 6.842, 18.398], [7.408, 7.344, 20.44], [1.625, 7.282, 20.402], [3.255, 1.337, 20.108], [8.441, 2.963, 19.827], [5.894, 5.751, 20.972], [1.748, 5.566, 24.482], [0.378, 2.066, 23.001], [9.44, 9.066, 24.533], [4.513, 0.317, 22.715], [3.179, 5.678, 20.713], [0.836, 0.338, 14.992], [9.285, 0.284, 14.746], [9.762, 7.316, 22.718], [5.028, 0.202, 19.932], [4.514, 7.315, 22.72], [0.816, 1.665, 16.464], [9.764, 3.817, 22.717], [-0.255, 9.215, 18.176], [1.748, 2.066, 24.474], [0.735, 7.25, 18.569], [8.294, 3.814, 24.11], [5.631, 2.066, 23.011], [6.764, 3.918, 20.33], [9.44, 5.565, 24.533], [9.512, 6.239, 18.421], [3.178, 8.547, 20.597], [4.514, 3.814, 22.719], [1.789, 0.313, 22.519], [5.514, 2.351, 20.873], [0.379, 5.566, 23.007], [1.748, 9.069, 24.48], [3.041, 3.813, 24.107], [6.999, 2.068, 24.489], [7.042, 3.811, 22.526], [6.621, 3.468, 14.328], [3.502, 3.644, 20.388], [4.717, 5.508, 17.279], [7.041, 0.321, 22.526], [0.516, 2.073, 20.952], [7.04, 7.315, 22.525], [4.189, 9.065, 24.53], [3.042, 0.314, 24.105], [4.504, 9.6, 18.379], [5.628, 5.564, 23.009], [7.963, 2.64, 16.268], [3.043, 7.314, 24.108], [6.998, 9.069, 24.48], [6.201, 7.281, 18.825], [1.791, 3.817, 22.521], [0.571, 8.993, 20.906], [8.293, 7.315, 24.109], [9.442, 2.064, 24.53], [9.762, 0.315, 22.715], [5.827, 8.9, 20.843], [8.903, 8.067, 19.46], [4.189, 2.063, 24.533], [1.876, 3.576, 19.275], [0.638, 9.146, 16.349], [1.427, 0.309, 20.279], [6.999, 5.567, 24.482], [9.061, 7.198, 16.903], [8.168, 5.522, 19.872], [1.791, 7.315, 22.524], [0.378, 9.066, 23.005], [8.294, 0.315, 24.11], [2.861, 8.742, 17.085], [0.761, 9.055, 13.62], [5.655, 4.546, 12.66], [8.547, 9.912, 17.263], [4.921, 0.938, 13.517], [8.475, 1.458, 18.086], [1.755, 9.723, 18.637], [-0.319, 0.521, 19.114], [6.851, 8.213, 15.397], [6.598, 0.613, 18.858], [6.551, 4.911, 16.644], [6.475, 9.176, 17.38], [9.086, 8.481, 14.978], [4.483, 0.822, 11.122], [4.988, 4.213, 19.101], [7.242, 1.282, 14.455], [8.066, 8.25, 12.219], [3.375, 4.396, 16.582], [1.493, 3.523, 17.038], [4.599, 7.228, 16.088]]}, "run_times": ["melt and quench of 2 cells with the learned potential PET-MAD, 64 runs (164 atoms): 2,254 to 5,238 s each on 4 vCPUs (AMD EPYC, Intel Xeon).", "r²SCAN relaxation, 128 runs (164 atoms): 128 to 759 s each on 16 vCPUs (AMD EPYC, Intel Xeon).", "HSE06 single point, 4 runs (164 atoms): 476 to 512 s each on 16 vCPUs (AMD EPYC)."]}